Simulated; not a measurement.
{"fragment": "Al(CH3)2Cl", "formula": "AlC2H6Cl", "covered_by": "CH3CH(CH3)O*, 5 in the cell, or 3.6 a nm²", "face": "Al₃Ti(110)", "about": "Part of a network of reactions for the thermal atomic layer deposition of Al3Ti on itself. The slab was cut from the crystal at rev-vdW-DF2's lattice (a = 3.833, c = 8.610 Å), and is 8.1 Å thick, with its lowest 57% of atoms held and Al outermost. In rev-vdW-DF2 it had the lowest surface energy of 23 endings of 9 low-index faces that aren't polar, each in its smallest cell, at chemical potentials midway between those of the film's equilibria with its two neighbouring solids. In rev-vdW-DF2's tests of this slab with Cl, CO and an adatom, a finer k-mesh than the energies' moved an energy of adsorption by up to 0.03 eV (1.9%), a wider cell (where the site was the same) by 0.007 eV (0.5%), and more held layers by 0.07 eV (4.5%), where the percentages are of those energies' mean size.", "method": "Plane-wave PAW DFT in our DFT code. rev-vdW-DF2 made the structures and vibrations, from starts that learned potentials proposed, and r²SCAN+rVV10, optB88-vdW and RPBE are single points on those structures. optB88-vdW is close kin to rev-vdW-DF2, so their agreement shows little. RPBE has no dispersion, so it binds large fragments too weakly, to the slab and to each other. A star marks what is adsorbed. Energies are electronic, with no zero-point energy unless they say so. PET-MAD ran with D3 dispersion. The slab is Al66Ti18, with its lowest 48 atoms held, in a cell of 1.40 nm² by 27.5 Å, with a dipole correction. Its k-mesh is 2×2 shifted for structures and 3×3 shifted for energies, which are extrapolated from a Gaussian smearing of 0.2 eV. Each energy had a search for lower electronic states. rev-vdW-DF2's also tested for a magnet, and the other methods have spin only where it found one. In a bond or a structure the slab's atoms are marked (s) and the layer's (l), and z is from the slab's highest atom under the layer alone. Atoms count as bonded within 1.22 times the sum of their covalent radii plus 0.1 Å, and hollows of different stacking aren't told apart. Wavenumbers are with the slab held still, so by the reduced mass the stretch of a bond to one of its atoms is too low, by up to about half where that atom is much the lighter. The layer is held still too, so the stretch of a heavy atom's bond to one of its light atoms can be several times too low. The layer's copies are spectators, and whatever the equation names is added to them. Every structure has that same count, which stay whole on the slab but are arranged anew, and its energy is taken against the layer alone, as its own search arranged it, which needn't be the lowest way. What is added can squeeze the spectators into the rest of a small cell, which can cost more than on a wide face at this coverage. Only a metal atom that is added, bare or in a complex, may bond to spectators, and not if one of its ligands is their like. Any other bond to one counts as another species, and so as another step. Whether such a layer would form, or last at a process's temperature, isn't tested here.", "the_layer_alone_in_rev-vdW-DF2": {"copies_by_their_bonds": {"O to 2 Al": 5}}, "known_errors": ["Against 9 binding energies of H, O and small molecules on Ru, Rh and Ir, derived from measurements, the mean absolute error was 0.33 eV (29% of the mean size) in rev-vdW-DF2, 0.49 (43%) in r²SCAN+rVV10, 0.33 (29%) in optB88-vdW and 0.29 (25%) in RPBE. In rev-vdW-DF2, all of them were too strong. RPBE's error is mostly that of NH₃ and two alkanes, which it binds too weakly or not at all. In rev-vdW-DF2, 7 differences between them of over 0.2 eV (0.61 on average) were 25% off, and 100% had the right sign. So rev-vdW-DF2 missed our pass mark (0.2 eV and 25%, with differences under 50% off and 85% right in sign). Trends between faces are barely tested. No measured case had a halogen, a precursor or a large ligand, or was on Mo or a compound.", "In all 26 whole reactions that were checked against tabulated enthalpies (of metal halides, carbonyls and RuO₄), all four methods put the way from the gaseous precursor to the film too far uphill, by a mean 1.6 to 1.9 eV a molecule (47% to 57% of the mean size). Their spread doesn't show this error, and how it's shared among the steps is unknown.", "That check is of clean faces. Among spectators only two values were checked, water's binding among O on Ru and CO's barrier to burning among O on Rh (with 0.44 of a layer, against the measured 0.5), and the mean absolute error was 0.18 eV (20% of the mean size) in rev-vdW-DF2, 0.33 (37%) in r²SCAN+rVV10, 0.18 (21%) in optB88-vdW and 0.27 (30%) in RPBE. These are too few for a pass.", "A lower arrangement may exist. A fragment that is no step's reactant has seldom had such a start.", "Of 161 random states and tops on covered faces, a search twice as long from another seed found one lower by over 0.1 eV for 29 (18%), by 1.12 eV at most, and only a higher one for 25. It found one for 1 of the 2 that had none.", "In 14 random cases with no spin in the narrower cells, VASP's r²SCAN+rVV10 gave the saddles' heights over their two ends within 0.008 eV of this program's on average (1.0% of their mean size), and 0.04 eV at worst."], "search": "The learned potential PET-MAD relaxed 56 starts, and then 48 changes to the lowest. The starts brought the free molecule down onto the layer or into a hole in it, or took its poses from the clean face, so a lower form may lie behind a barrier. Some were set aside, as it broke up (1 start). Another learned potential relaxed the lowest again. DFT relaxed 7 of the proposed structures. The given state is from one that was taken from the path of a step.", "reaction": "Al(CH3)2Cl(g) → Al(CH3)2Cl*", "its_energy_eV": {"covered": {"rev-vdW-DF2": -0.94, "r²SCAN+rVV10": -1.08, "optB88-vdW": -1.15, "RPBE": 0.75, "range": "1.90 eV, 194% of their mean size (0.21 eV without RPBE)", "signs": "differ, but only by RPBE's"}, "clean": {"rev-vdW-DF2": -1.05, "r²SCAN+rVV10": -1.09, "optB88-vdW": -1.03, "RPBE": -0.18}}, "rise_from_the_clean_face_eV": {"rev-vdW-DF2": 0.11, "r²SCAN+rVV10": 0.02, "optB88-vdW": -0.12, "RPBE": 0.93, "range": "1.05 eV, 356% of their mean size (0.23 eV without RPBE)", "signs": "differ"}, "entrance": "PET-MAD pressed the molecule through the layer onto the slab and lifted it off in several ways, and DFT relaxed only the highest point of the lowest one or two, with the height of its centre held and springs that keep its bonds from stretching far, which can raise it. A point whose layer then moved by over 0.8 Å is passed over, so the easiest way in may be lower. It lay 5.6 Å from the slab, and at -0.18 eV against the free molecule in rev-vdW-DF2. So no clear barrier over the gas was seen, but the potential may hide one further in. The layer moved by up to 0.5 Å in that relaxation, so a point further in may lie higher.", "in_rev-vdW-DF2": {"bonded": "Cl to 1 Al; Al to a spectator's O", "bonded_on_the_clean_face": "Al to 4 Al and 1 Ti; Cl to 2 Al", "bonds_to_the_slab_Å": {"Cl10–Al(s)": [2.52]}, "own_bonds_Å": {"Al1–C2": 1.99, "Al1–C6": 1.97, "Al1–Cl10": 2.31}, "bader_charge_e": -0.05, "bader_charges_e": {"Al1": 2.35, "C2": -0.68, "C6": -0.7, "Cl10": -0.88}, "work_function_eV": {"the_layer_alone": 2.86, "with_it": 3.28}, "wavenumbers_cm-1": "68 83 97 112 121 128 154 168 185 215 286 331 561 585 629 666 684 702 1167 1188 1396 1399 1407 1416 2905 2918 2969 2981 2992 3001", "to_the_nearest_spectators_Å": ["Al1–O(l) 1.88", "Cl10–H(l) 2.64", "Al1–H(l) 3.09"], "structure_Å": "Al1 0.00 0.00 3.28; C2 0.89 0.01 5.05; H3 1.77 -0.65 5.15; H4 0.19 -0.26 5.85; H5 1.25 1.03 5.29; C6 -1.95 0.26 3.25; H7 -2.50 -0.57 3.73; H8 -2.36 0.38 2.23; H9 -2.19 1.18 3.82; Cl10 0.81 2.00 2.46; Al(s) 0.75 2.63 0.02; O(l) 0.58 -1.42 2.20; H(l) 2.87 3.62 2.82; H(l) 2.93 -0.82 2.76"}, "notes": ["Al(CH3)2Cl* is bound differently on the clean face (Al to 4 Al and 1 Ti; Cl to 2 Al), so the two faces' values are of unlike states."], "doubts": ["Some of these results are doubtful; see the notes after them."], "notes_on_the_results": {"doubts": ["In rev-vdW-DF2 1 of 7 starts of Al(CH3)2Cl* didn't stay as they were. The lowest of those became Al(CH3)Cl* + CH3*, 0.38 eV above the given state, which may be short-lived.", "In rev-vdW-DF2 3 of 4 starts of Al(CH3)2Cl* on the clean face didn't stay as they were. The lowest of those became Al(CH3)Cl* + CH3*, 0.35 eV below the given state, which may be short-lived."]}, "run_times": ["a search for a fragment's layers with the learned potential PET-MAD (216 atoms): 9,091 s on 16 vCPUs (AMD EPYC).", "anneals by molecular dynamics, and relaxations with a learned potential, and not DFT (139 atoms): 122 s on one shared H100.", "relaxations with a learned potential, and not DFT, 2 runs (139 to 149 atoms): 1 to 2 s each on one shared H100.", "rev-vdW-DF2 relaxation of a slab in our DFT code, 13 runs (139 to 149 atoms): 72 to 755 s each on 16 vCPUs (AMD EPYC, Intel Xeon).", "rev-vdW-DF2 single point on a slab in our DFT code, with a search for lower electronic states, 7 runs (139 to 149 atoms): 31 to 1,026 s each on 16 vCPUs (AMD EPYC, Intel Xeon).", "a search for a fragment's poses with the learned potential PET-MAD (94 atoms): 1,115 s on 16 vCPUs (Intel Xeon).", "a search for a fragment's poses among spectators with the learned potential PET-MAD (149 atoms): 2,267 s on 16 vCPUs (AMD EPYC).", "r²SCAN+rVV10 single point on a slab in our DFT code, with a search for lower electronic states, 5 runs (139 to 149 atoms): 195 to 586 s each on 16 vCPUs (AMD EPYC, Intel Xeon).", "optB88-vdW single point on a slab in our DFT code, with a search for lower electronic states, 5 runs (139 to 149 atoms): 56 to 157 s each on 16 vCPUs (AMD EPYC, Intel Xeon).", "RPBE single point on a slab in our DFT code, with a search for lower electronic states, 5 runs (139 to 149 atoms): 39 to 81 s each on 16 vCPUs (AMD EPYC, Intel Xeon).", "rev-vdW-DF2 force constants of an adsorbate by finite differences in our DFT code, 4 runs (149 atoms): 875 to 1,314 s each on 16 vCPUs (Intel Xeon).", "rev-vdW-DF2 relaxation with a molecule's height held in our DFT code, with the learned potential PET-MAD choosing the steps, 2 runs (149 atoms): 120 to 260 s each on 16 vCPUs (AMD EPYC, Intel Xeon)."]}